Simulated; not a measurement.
{"formula": "CrNi2Si3", "space_group": "Pmc2_1", "property": "relaxed structure and formation energy", "method": {"name": "r²SCAN", "program": "dft", "known_error": "On alloys and other crystals with few anions or none in our tests, it missed measured formation enthalpies by 0.05 eV per atom and volumes by 1.5% on average. Its competing phases and elements may have used any of our builds. Put on one zero, their energies agreed within 0.13 meV per atom in nine of ten, but about one magnetic run in fifty ended in another state."}, "notes": ["The hull is built from a list of measured and predicted phases of these elements, in the same method. Most of those were relaxed by a learned potential and then loosely by DFT, which in a few left the potential's cell as it was.", "In our tests the cohesive energies of 22 transition metals missed by 0.4 eV per atom on average, and a compound carries its elements' errors in proportion.", "The states at the Fermi level are averaged over about 0.1 eV.", "A label such as Ni1 counts that element's sites, in the structure's order.", "Our list of phases has no other structure of this formula, so none was compared.", "r²SCAN puts the magnetic metals Cr, Fe and Co too low in energy beside many of their compounds, so one that has been made can seem unstable, most of all where that element is among its competing phases. In our tests, the formation energies of CoSb, Co₂P, Zr₂Co, HfCo₂, FeGe, FeSi and Cr₃Si lay about 0.1 to 0.2 eV per atom above measured ones, but those of Pt's alloys with Cr or Fe (CrPt₃, FePt, FePt₃ and Fe₃Pt) lay about as far below."], "structure": {"cell": {"a": 3.33, "b": 8.426, "c": 5.096}, "sites": [["Cr", "2a", 0, 0.1041, 0], ["Ni", "2a", 0, 0.2145, 0.4982], ["Ni", "2b", 0.5, 0.4603, 0.5192], ["Si", "2a", 0, 0.3824, 0.8387], ["Si", "2b", 0.5, 0.0684, 0.6731], ["Si", "2b", 0.5, 0.2776, 0.1891]], "relaxed_in": "r²SCAN", "before_relaxation": {"source": "a guess, made by putting other elements into a known structure and scaling its cell", "space_group": "Pmc2_1", "cell": {"a": 3.399, "b": 8.462, "c": 5.133}, "sites": [["Cr", "2a", 0, 0.1021, 0], ["Ni", "2a", 0, 0.2213, 0.4924], ["Ni", "2b", 0.5, 0.46, 0.5173], ["Si", "2a", 0, 0.3934, 0.8245], ["Si", "2b", 0.5, 0.0837, 0.6601], ["Si", "2b", 0.5, 0.2811, 0.1979]]}}, "values": {"formation_energy_eV_per_atom": -0.353, "energy_above_hull_meV_per_atom": 58, "cohesive_energy_eV_per_atom": 4.82, "band_gap_eV": 0.0, "states_at_fermi_level_per_eV_per_atom": 0.24, "unenhanced_sommerfeld_coefficient_mJ_per_K2_per_mol_of_atoms": 0.57, "density_g_per_cm3": 5.89, "volume_Å3_per_atom": 11.92, "magnetic_order": "none", "dimensions_of_bonding": 3, "is_polar": true, "nearest_neighbours_Å": {"Ni–Si": 2.24, "Cr–Si": 2.37}, "neighbours": {"Cr": "7 Si at 2.37 to 2.48 Å and 3 Ni (1 at 2.68, 1 at 2.70 and 1 at 2.72 Å)", "Ni1": "5 Si (1 at 2.24, 2 at 2.25 and 2 at 2.35 Å), 2 Ni at 2.66 Å and 3 Cr (1 at 2.68, 1 at 2.70 and 1 at 2.72 Å)", "Ni2": "6 Si at 2.28 to 2.42 Å and 4 Ni (2 at 2.63 and 2 at 2.66 Å)", "Si1": "5 Ni (1 at 2.24, 2 at 2.32 and 2 at 2.42 Å), 1 Cr at 2.48 Å and 2 Si at 2.60 Å", "Si2": "2 Ni at 2.25 Å and 4 Cr (2 at 2.37 and 2 at 2.38 Å)", "Si3": "4 Ni (1 at 2.28, 2 at 2.35 and 1 at 2.37 Å), 2 Cr at 2.42 Å and 2 Si at 2.60 Å"}, "shortest_distances_of_other_pairs_Å": {"Cr–Cr": 3.09}, "lowest_mixture_of_other_formulas": [{"formula": "NiSi", "space_group": "Pnma", "share_of_atoms": 0.5, "formation_energy_eV_per_atom": -0.475, "structure_is_from": "the Materials Project"}, {"formula": "CrSi2", "space_group": "I4/mmm", "share_of_atoms": 0.25, "formation_energy_eV_per_atom": -0.267, "structure_is_from": "the Materials Project"}, {"formula": "CrNiSi", "space_group": "Pnma", "share_of_atoms": 0.25, "formation_energy_eV_per_atom": -0.425, "structure_is_from": "the Materials Project"}], "energy_above_that_mixture_meV_per_atom": 58}, "notes_on_the_results": {"notes": ["DFT reaches this structure both by itself and after a learned potential has taken the relaxation's first steps. No distortion of lower symmetry was looked for, except any that an order of spins or orbitals brings, so the crystal may be unstable against one.", "The formation energy is relative to antiferromagnetic bcc Cr, ferromagnetic fcc Ni and diamond Si.", "The CrSi₂ in the mixture lies 21 meV per atom below a measured form, which is in space group P6_422 (COD 1532201).", "No lower state came from starting with parallel or opposed spins.", "Its electrons could fill whole bands, but these overlap the next by at least 1.82 eV."]}, "run_times": {"relaxation_and_ground_state": ["The learned potential PET-OMat, first guess at the structure, which DFT may not use (12 atoms): 8 s on 4 vCPUs (AMD EPYC).", "r²SCAN single point, 9 runs (12 atoms): from 16 s (336 k-points, light settings) to 44 s (288 k-points, spin-polarised, light settings) on 4 vCPUs (AMD EPYC), summing to 3.9 min.", "r²SCAN single point, 14 runs (spin-polarised, light settings): from 14 s (12 atoms, 288 k-points) to 38 s (24 atoms, 168 k-points) on 16 vCPUs (AMD EPYC), summing to 6.2 min.", "r²SCAN relaxation, 3 runs: from 14 s (12 atoms, 240 k-points, 7 steps) to 2.2 min (24 atoms, 144 k-points, spin-polarised, 9 steps) on 16 vCPUs (AMD EPYC), summing to 3.7 min.", "r²SCAN relaxation (12 atoms, 96 k-points, 6 steps): 26 s on 4 vCPUs (AMD EPYC).", "r²SCAN single point with band energies (12 atoms, 288 k-points, bands at 276 k-points): 14 s on 16 vCPUs (AMD EPYC).", "Together these used 3.0 vCPU-hours."]}}